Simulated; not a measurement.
{"formula": "Cs2RbYF6", "space_group": "Fm-3m", "property": "lattice thermal conductivity", "of": {"temperature_K": 300}, "method": {"name": "harmonic phonons by finite displacements in r²SCAN", "program": "Our DFT code for the forces and phonopy 4.13 for the interpolation, with our own scripts for the force constants and sums", "known_error": "In our tests of r²SCAN, 11 of 136 crystals with a measured structure had an imaginary mode, and in 7 crystals whose lowest mode was at 20i to 73i cm⁻¹, VASP's lay within 9 cm⁻¹ of it."}, "notes": ["The remaining notes are on the crystal's structure and ground state.", "A real form can lie above another if it is made at high pressure or temperature. DFT can also misrank two forms, as r²SCAN puts rutile above anatase, and hcp Co above bcc.", "The gap of a halide in r²SCAN is typically 25 to 35% too narrow, by our tests."], "caution": "Some of these results are doubtful; see the notes after them.", "structure": {"cell": {"a": 9.652}, "sites": [["Cs", "8c", 0.25, 0.25, 0.25], ["Rb", "4a", 0, 0, 0], ["Y", "4b", 0.5, 0.5, 0.5], ["F", "24e", 0.2758, 0, 0]], "relaxed_in": "r²SCAN", "starting_structure": "a measured one from the Crystallography Open Database"}, "values": {"conductivity_W_per_m_K": null}, "ground_state": {"method": "r²SCAN", "program": "our DFT code", "energy_above_hull_meV_per_atom": 11, "magnetic_order": "none"}, "notes_on_the_results": {"notes": ["No conductivity was calculated, since the Boltzmann equation needs every phonon to be real.", "There are imaginary modes at 8 of the 8 wavevectors that were calculated. The lowest calculated mode is 72i cm⁻¹ at Γ. It has 100% of its kinetic energy on F. F moves furthest. So the crystal would distort at 0 K, unless zero-point motion prevents it. Heat can make such a structure stable, which harmonic phonons can't show.", "The remaining notes are on the crystal's structure and ground state.", "The crystal lies 11 meV per atom above another structure of this formula, one from Alexandria in space group P-1."]}, "run_times": {"this_property": ["Our DFT code, r²SCAN single point, 13 runs: from 10 s (10 atoms, 4×4×4 k-mesh) to 40 s (20 atoms, 32 k-points) on 4 vCPUs (AMD EPYC), summing to 5.9 min.", "Our DFT code, r²SCAN single point, 25 runs (40 atoms, 16 k-points): 13 to 26 s each on 16 vCPUs (AMD EPYC), summing to 9.4 min.", "Our DFT code, r²SCAN DFPT permittivity and Born charges with their ground state (10 atoms, 4×4×4 k-mesh, further k-points of its own for the field's response): 22 s on 4 vCPUs (Intel Xeon Platinum 8375C).", "phonopy, phonon spectrum and thermal properties from given force constants (10 atoms): 2 s on 4 vCPUs (AMD EPYC).", "phonopy, phonon density of states from given force constants (10 atoms): 4 s on 4 vCPUs (AMD EPYC).", "Together these used 2.9 vCPU-hours."]}}